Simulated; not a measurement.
{"formula": "MgAg5", "space_group": "P-62m", "property": "plasma frequency and Fermi velocity", "method": {"name": "r²SCAN", "program": "The DFT code and BoltzTraP2 26.3.1", "known_error": "In our tests on 28 metals, its plasma frequencies missed the measured ones by 13% in the median and were mostly too high, most of all in the magnets Fe and FeSn, at 1.7 and 2.6 times the measured."}, "notes": ["BoltzTraP2 interpolated the bands from 168 irreducible k-points. The sums over the Fermi surface are at 300 K, without spin–orbit coupling. The plasma frequency is Drude's, unscreened. All electrons are taken to have one mean free path λ, which isn't calculated. Correlations that make electrons heavier are left out."], "caution": "The crystal's structure or ground state is in some doubt; see the notes after the results.", "structure": {"cell": {"a": 5.034, "c": 4.761}, "sites": [["Mg", "1a", 0, 0, 0], ["Ag", "2c", "1/3", "2/3", 0], ["Ag", "3g", 0.3335, 0, 0.5]], "relaxed_in": "r²SCAN", "starting_structure": "a calculated one from the Materials Project"}, "values": {"plasma_frequency_eV": 8.05, "rms_fermi_velocity_1e5_m_per_s": 12.5, "resistivity_times_mean_free_path_1e-16_ohm_m2": 9.9, "lowest_plasma_frequency_eV": 7.87, "highest_plasma_frequency_eV": 8.38, "resistivity_times_mean_free_path_along_best_axis_1e-16_ohm_m2": 9.47, "resistivity_times_mean_free_path_along_worst_axis_1e-16_ohm_m2": 10.1}, "ground_state": {"method": "r²SCAN", "program": "dft", "energy_above_hull_meV_per_atom": 7, "magnetic_order": "none"}, "notes_on_the_results": {"notes": ["The plasma frequency is 7.87 eV in the ab plane and 8.38 along c, with a root mean square of 8.05. On their own k-mesh, these sums have 0.28 states per eV and atom at the Fermi level.", "The resistivity times λ is 10.1 × 10⁻¹⁶ Ω m² in the ab plane and 9.47 along c, with a harmonic mean of 9.90.", "The remaining notes are on the crystal's structure and ground state.", "Learned potentials relaxed some other structures of this formula and put them higher, and DFT didn't calculate them, so one may still be lower."]}, "run_times": {"this_property": ["r²SCAN single point with band energies, 3 runs (6 atoms, 8×8×8 k-mesh): from 8 s (bands at 72 k-points) to 50 s (bands at 320 k-points) on 4 vCPUs, summing to 70 s.", "BoltzTraP2, band interpolation and Boltzmann transport, 2 runs (6 atoms, 5 bands): 15 s (168 irreducible k-points) and 16 s (72 irreducible k-points) on 4 vCPUs (Intel Xeon).", "Together these used 6.7 vCPU-minutes."]}}